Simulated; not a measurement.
{"formula": "MgAl2TiO6", "space_group": "R3", "property": "piezoelectric response", "method": {"name": "r²SCAN, from the Berry phases and stresses of strained cells, the Born charges and the vibrations at Γ, at 0 K", "program": "dft", "known_error": "In our tests of r²SCAN on three crystals like wurtzite, d₃₃ was 2 to 20% from the measured one, and a soft crystal's coefficients, or those whose electrons' and atoms' parts largely cancel, can be much further off."}, "notes": ["The coefficients are the independent ones of one domain, in Voigt's notation, with x along a and y in the plane of a and b. e is for a held strain, and d for a free crystal. Both change sign in the inverted crystal.", "The remaining notes are on the crystal's structure and ground state.", "In a wide-gap oxide of Ti, V, Nb, Ta, Mo or W, the gap in r²SCAN is typically 0 to 15% below the measured edge of absorption, by our tests."], "caution": "Some of these results are doubtful; see the notes after them.", "values": {"largest_longitudinal_e_C_per_m2": 0.73, "largest_longitudinal_d_pC_per_N": 3.0, "largest_shear_d_pC_per_N": 6.2, "size_of_hydrostatic_d_pC_per_N": 1.6, "largest_longitudinal_g_mV_m_per_N": 23.6, "largest_thickness_coupling_k2_percent": 1.1, "largest_shear_thickness_coupling_k2_percent": 2.8, "largest_clamped_film_e31f_C_per_m2": 1.01, "largest_harvesting_figure_GPa": 8.2, "e_C_per_m2": {"e11": -0.55, "e14": 0.32, "e15": -0.24, "e22": -0.08, "e31": 0.09, "e33": 0.73}, "d_pC_per_N": {"d11": -2.6, "d14": 4.0, "d15": -2.2, "d22": -0.6, "d31": -0.3, "d33": 2.1}, "elastic_constants_GPa": {"C11": 409, "C12": 170, "C13": 112, "C33": 368, "C44": 110, "C14": 21.6, "C15": 4.1}}, "structure": {"cell": {"a": 4.918, "c": 13.263}, "sites": [["Mg", "3a", 0, 0, 0], ["Al", "3a", 0, 0, 0.2132], ["Al", "3a", 0, 0, 0.7088], ["Ti", "3a", 0, 0, 0.5036], ["O", "9b", 0.03, 0.3474, 0.7814], ["O", "9b", 0.0552, 0.7004, 0.2782]], "relaxed_in": "r²SCAN", "starting_structure": "a calculated one from the Alexandria database"}, "ground_state": {"method": "r²SCAN", "program": "dft", "energy_above_hull_meV_per_atom": 46, "magnetic_order": "none"}, "notes_on_the_results": {"notes": ["The longitudinal e is largest in size along c, at +0.73 C/m². Of that, −0.15 comes from the electrons with the atoms held, and +0.88 from the atoms' shifts, to which the vibration at 300 cm⁻¹ (41% Mg, 35% O and 19% Ti, by kinetic energy) gives +1.13.", "A plate's most nearly longitudinal thickness vibration has a coupling k² of up to 1.1%, with the plate's normal along c. Along it, the static permittivity with the cell held is 15.0, and the stiffness against stretching is 368 GPa. A shear thickness vibration's k² is up to 2.8%, with the normal along (x, y, z) = (0.86, 0.45, 0.22). Its motion is along (x, y, z) = (−0.38, 0.88, −0.28), with an e of 0.63 C/m² in size and a stiffness at zero field of 110 GPa. The static permittivity along that normal is 13.8.", "In a film that its substrate holds in the plane, the transverse coefficient e₃₁,f, which is the charge on its faces for a stretch in the plane, is up to 1.01 C/m² in size, with the film's normal along (x, y, z) = (−0.39, 0.88, 0.28). With that normal, e₃₁,f is +1.01 C/m² for a stretch along (x, y, z) = (0.71, 0.48, −0.51), against +0.24 for one across that. Of the +1.01, +0.40 comes from the electrons with the atoms held, and +0.61 from the atoms' shifts. The harvesting figure e₃₁,f²/ε is up to 8.2 GPa, with the normal along (x, y, z) = (−0.39, 0.88, 0.27), where the film's relative permittivity is 14.0.", "In size, the largest longitudinal d is 3.0 pC/N, along (x, y, z) = (−0.43, 0.88, 0.22). The largest voltage coefficient g of a plate with electrodes on its faces, which is d over the free crystal's permittivity, both along its normal, is 23.6 mV m/N, along (x, y, z) = (−0.43, 0.88, 0.22). The largest shear coefficient of any cut is 6.2 pC/N in size, with the field along (x, y, z) = (0.87, 0.44, 0.23), and the shear in a plane that contains the field. The hydrostatic coefficient, which is the polarisation that an equal pressure on all sides gives, is 1.6 pC/N in size. For a field along the polar axis, in whichever sense gives the larger result, the least of the three principal strain coefficients is −0.3 pC/N. That is no further from zero than its error of 0.8 pC/N, so its sign isn't settled."]}, "run_times": {"this_property": ["r²SCAN DFPT Γ-point phonons, permittivity and Born charges with their ground state (10 atoms, 100 k-points, further k-points of its own for the field's response): 15 s on 16 vCPUs (Intel Xeon).", "r²SCAN single point with Berry-phase polarisation, 5 runs (10 atoms, 5×5×5 k-mesh): 9 to 16 s each on 4 vCPUs (Intel Xeon), summing to 72 s.", "Together these used 8.8 vCPU-minutes."]}}